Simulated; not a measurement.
{"formula": "Ni2RuInB", "space_group": "P4/mmm", "property": "plasma frequency and Fermi velocity", "method": {"name": "r²SCAN", "program": "The DFT code and BoltzTraP2 26.3.1", "known_error": "In our tests on 28 metals, its plasma frequencies missed the measured ones by 13% in the median and were mostly too high, most of all in the magnets Fe and FeSn, at 1.7 and 2.6 times the measured."}, "notes": ["BoltzTraP2 interpolated the bands from 1950 irreducible k-points. The sums over the Fermi surface are at 300 K, without spin–orbit coupling. The plasma frequency is Drude's, unscreened. All electrons are taken to have one mean free path λ, which isn't calculated. Correlations that make electrons heavier are left out."], "structure": {"cell": {"a": 3.913, "c": 4.043}, "sites": [["Ni", "2e", 0, 0.5, 0.5], ["Ru", "1a", 0, 0, 0], ["In", "1c", 0.5, 0.5, 0], ["B", "1b", 0, 0, 0.5]], "relaxed_in": "r²SCAN", "starting_structure": "a calculated one from the Alexandria database"}, "values": {"plasma_frequency_eV": 2.35, "rms_fermi_velocity_1e5_m_per_s": 3.69, "resistivity_times_mean_free_path_1e-16_ohm_m2": 34.4, "lowest_plasma_frequency_eV": 2.21, "highest_plasma_frequency_eV": 2.41, "resistivity_times_mean_free_path_along_best_axis_1e-16_ohm_m2": 33.5, "resistivity_times_mean_free_path_along_worst_axis_1e-16_ohm_m2": 36.3}, "ground_state": {"method": "r²SCAN", "program": "dft", "energy_above_hull_meV_per_atom": 52, "magnetic_order": "none"}, "notes_on_the_results": {"notes": ["The plasma frequency is 2.41 eV in the ab plane and 2.21 along c, with a root mean square of 2.35. On their own k-mesh, these sums have 0.19 states per eV and atom at the Fermi level.", "The resistivity times λ is 33.5 × 10⁻¹⁶ Ω m² in the ab plane and 36.3 along c, with a harmonic mean of 34.4."]}, "run_times": {"this_property": ["r²SCAN single point with band energies, 5 runs (5 atoms, 686 k-points): from 9 s (bands at 120 k-points) to 17 s (bands at 320 k-points) on 4 vCPUs (AMD EPYC), summing to 66 s.", "r²SCAN single point with band energies, 2 runs (5 atoms, 686 k-points): 7 s (bands at 720 k-points) and 11 s (bands at 1,950 k-points) on 16 vCPUs (AMD EPYC).", "BoltzTraP2, band interpolation and Boltzmann transport, 4 runs (5 atoms, 5 bands): from 4 s (120 irreducible k-points) to 37 s (1,950 irreducible k-points) on 4 vCPUs (AMD EPYC), summing to 56 s.", "Together these used 13 vCPU-minutes."]}}